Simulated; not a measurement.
{"formula": "ZrSe2", "space_group": "P-3m1", "property": "an insulator's quasiparticle gap, as photoemission measures it", "method": {"name": "a repeat of G₀W₀, starting from the crystal as relaxed in r²SCAN+rVV10", "program": "VASP 6.6.1", "settings": {"start": "r²SCAN"}, "as_run": ["G₀W₀ was repeated only on a coarser k-mesh and with the smaller bases, with no estimate of the repeat's own error. The corrections for finer meshes and for the largest basis are our DFT code's in both results, and are unchecked."], "by_quantity": ["band gap, least direct gap: G₀W₀ from r²SCAN"], "the_first_calculation_in_general": "One step of many-body perturbation theory corrects a starting functional's band edges for screened exchange and correlation. Excitons, phonons and spin–orbit coupling, which usually lower absorption edges, are left out. Started from r²SCAN it averaged 0.1 eV above 24 simple solids' measured gaps, and started from HSE06 0.3, scattering by 0.2. From r²SCAN, shallow filled d levels left gaps too narrow, by 1.4 eV in CuCl and 0.5 in ZnO, probably partly because our basis is incomplete. Our DFT code calculates the quasiparticle levels. Our own scripts extrapolate them in plane waves and k-points, interpolate the corrections onto the crystal's denser bands, and for heavy atoms may estimate spin–orbit coupling from its effect in r²SCAN."}, "notes": ["VASP repeated G₀W₀ from r²SCAN on the ground state's structure, with its own PAW files, on 8 k-points. VASP also repeated the runs that extrapolate the basis, up to a cutoff of 260 eV in the screening, on a coarse mesh. The corrections for finer meshes and higher cutoffs are our DFT code's."], "caution": "Some of these results are doubtful; see the notes after them.", "values": {"band_gap_by_G₀W₀_from_r²SCAN_in_eV": 1.23, "least_direct_gap_by_G₀W₀_from_r²SCAN_in_eV": 2.02, "excess_of_the_least_direct_gap_over_the_band_gap_by_G₀W₀_from_r²SCAN_in_eV": 0.79}, "structure": {"cell": {"a": 3.788, "c": 6.183}, "sites": [["Zr", "1a", 0, 0, 0], ["Se", "2d", "1/3", "2/3", 0.2537]], "relaxed_in": "r²SCAN+rVV10", "starting_structure": "a calculated one from the Materials Project"}, "notes_on_the_results": {"notes": ["Band gap by G₀W₀: 1.23 eV with VASP's runs in place of those of our DFT code, against 1.21 from our DFT code alone. The least direct gap is 2.02 eV, against 2.02.", "G₀W₀ was repeated only on a coarser k-mesh and with the smaller bases, with no estimate of the repeat's own error. The corrections for finer meshes and for the largest basis are our DFT code's in both results, and are unchecked."]}, "run_times": {"this_calculation": ["VASP, G₀W₀@r²SCAN quasiparticle energies with their ground state, 3 runs (3 atoms, 2×2×2 k-mesh): from 62 s (208 bands, 100 eV screening cutoff) to 3.4 min (768 bands, 260 eV screening cutoff) on 16 vCPUs (Intel Xeon), summing to 5.5 min."]}}